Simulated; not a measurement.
{"formula": "EuMo6S8", "space_group": "R-3", "property": "plasma frequency and Fermi velocity", "method": {"name": "r²SCAN", "program": "The DFT code and BoltzTraP2 26.3.1", "known_error": "In our tests on 28 metals, its plasma frequencies missed the measured ones by 13% in the median and were mostly too high, most of all in the magnets Fe and FeSn, at 1.7 and 2.6 times the measured."}, "notes": ["BoltzTraP2 interpolated the bands from 982 irreducible k-points. The sums over the Fermi surface are at 300 K, without spin–orbit coupling, averaged over magnetic domains. The plasma frequency is Drude's, unscreened. All electrons are taken to have one mean free path λ, which isn't calculated. Correlations that make electrons heavier are left out.", "These are the figures of the magnetic order that is given, and can change much with that order.", "The remaining notes are on the crystal's structure and ground state.", "r²SCAN puts Eu's filled 4f levels too high, which narrows the gap of a compound of divalent Eu or closes it, and its volume can be 5% too small.", "r²SCAN can choose the wrong magnetic order in a metal."], "caution": "The crystal's structure or ground state is in some doubt; see the notes after the results.", "structure": {"cell": {"a": 9.221, "c": 11.525}, "sites": [["Eu", "3a", 0, 0, 0], ["Mo", "18f", 0.0152, 0.1729, 0.404], ["S", "6c", 0, 0, 0.2439], ["S", "18f", 0.0057, 0.3764, 0.2507]], "relaxed_in": "r²SCAN", "starting_structure": "a calculated one from the Materials Project"}, "values": {"plasma_frequency_eV": 1.23, "rms_fermi_velocity_1e5_m_per_s": 1.18, "resistivity_times_mean_free_path_1e-16_ohm_m2": 44.1, "lowest_plasma_frequency_eV": 1.11, "highest_plasma_frequency_eV": 1.44, "resistivity_times_mean_free_path_along_best_axis_1e-16_ohm_m2": 32.2, "resistivity_times_mean_free_path_along_worst_axis_1e-16_ohm_m2": 54.1, "spin_polarisation_of_current_percent": -19}, "ground_state": {"method": "r²SCAN", "program": "dft", "energy_above_hull_meV_per_atom": 0, "magnetic_order": "ferromagnetic", "kind_of_order_is_decided_in_this_method": false}, "notes_on_the_results": {"notes": ["The plasma frequency is 1.11 eV in the ab plane and 1.44 along c, with a root mean square of 1.23.", "The resistivity times λ is 54.1 × 10⁻¹⁶ Ω m² in the ab plane and 32.2 along c, with a harmonic mean of 44.1.", "The mean plasma frequency is 0.79 eV for the majority spin and 0.95 eV for the minority spin, which add in squares. In these sums the two spins have 0.54 and 0.25 states per eV and atom, with root-mean-square velocities of 0.91 and 1.62 × 10⁵ m/s. With one relaxation time, the current's spin polarisation is 19%, in favour of the minority spin.", "The remaining notes are on the crystal's structure and ground state.", "The magnetic order is undecided, since the lowest states are too close to rank with confidence.", "A distortion to a lower symmetry strains the crystal by up to 0.7% and shifts atoms by up to 0.02 Å, which is averaged out in the structure that is given.", "The ground state's Fermi level lies about 0.5 eV below a gap of about 1.1 eV, with 2 holes between them for every 15 atoms."]}, "run_times": {"this_property": ["r²SCAN single point with band energies, 6 runs (15 atoms, 320 k-points, spin-polarised): from 51 s (bands at 320 k-points) to 87 s (bands at 344 k-points) on 16 vCPUs (AMD EPYC), summing to 7.2 min.", "BoltzTraP2, band interpolation and Boltzmann transport, 3 runs (15 atoms, 12 bands): from 3 s (126 irreducible k-points) to 5 s (982 irreducible k-points) on 4 vCPUs (Intel Xeon), summing to 12 s.", "Together these used 1.9 vCPU-hours."]}}